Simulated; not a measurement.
{"formula": "CaP", "space_group": "P-62m", "property": "surface energy and band edges", "of": {"face": "(1 0 -1 1)", "terminations": ["half a plane of Ca, with CaP at 0.60 Å beneath it as cut", "half a plane of Ca, with CaP at 0.60 Å beneath it as cut"]}, "method": {"name": "r²SCAN on a slab, with HSE06 for the band edges that are marked so", "program": "dft", "known_error": "In our tests on ten faces, ionisation energies were on average 0.4 eV off in HSE06 and 0.8 in r²SCAN, and up to 1.1 and 1.7 too low (MgO), and seven faces' affinities 0.3 and 0.4 eV off on average, and up to 0.9 and 1.2; the surface energy is untested."}, "notes": ["Those differ slightly, which adds to the error of any difference between the runs, and can by itself fail a check.", "The band edges are the crystal's own, and leave out the face's states in the gap, which either side may hold.", "The cut leaves half of one plane on each side, and a face that ends in a whole plane can have very different values.", "The cut breaks 16.5 Ca–P (2.89 to 3.00 Å) bonds per nm², for the two new faces together.", "The slab's two sides end in the same planes, but their atoms may lie differently, so its energy and stress are their means, and any pair of numbers has one for each.", "The slab is bare and stoichiometric. A learned potential (PET-OMat) chose its cut and starting positions, from which r²SCAN relaxed it, with its middle held. A reconstruction may have been missed."], "caution": "Some of these results are doubtful; see the notes after them.", "values": {"mean_surface_energy_J_per_m2": 0.93, "ionisation_energy_eV": [2.74, 2.77], "electron_affinity_eV": [2.13, 2.16], "ionisation_energy_hse06_eV": [2.93, 2.96], "electron_affinity_hse06_eV": [1.92, 1.95], "filled_surface_states_above_valence_top_eV": 0.11, "mean_tensile_surface_stress_averaged_over_directions_N_per_m": 0.5, "outer_atoms_move_out_from_slab_middle_A": [{"Ca": -0.19}, {"Ca": -0.22}]}, "structure": {"cell": {"a": 7.638, "c": 5.724}, "sites": [["Ca", "3f", 0.3083, 0, 0], ["Ca", "3g", 0.6428, 0, 0.5], ["P", "2e", 0, 0, 0.3042], ["P", "4h", "1/3", "2/3", 0.2007]], "relaxed_in": "r²SCAN", "starting_structure": "a calculated one from the Materials Project", "slab": {"atoms": 120, "thickness_A": 21.6, "surface_cell": {"a": 9.54, "b": 14.41, "gamma": 76.2}}}, "ground_state": {"method": "r²SCAN", "program": "dft", "energy_above_hull_meV_per_atom": 0, "magnetic_order": "none"}, "notes_on_the_results": {"notes": ["Another cut of this face, which the learned potential puts about as low or lower, wasn't calculated to the end or failed a check.", "The remaining notes are on the crystal's structure and ground state.", "At its size, the gap in r²SCAN is typically 20 to 40% too narrow, by our tests, and can be under half the real one."]}, "run_times": {"this_property": ["The learned potential PET-OMat, first guess at the structure, which DFT may not use (12 atoms): 8 s on 4 vCPUs (AMD EPYC).", "The learned potential PET-OMat, screening and relaxations of candidate slabs, 3 runs (at most 128 atoms): from 33 s (1 face) to 2.8 min (12 faces) on 16 vCPUs (Intel Xeon), summing to 4.0 min.", "r²SCAN single point, 2 runs (60 atoms, cell with vacuum): 2.0 min (15 k-points) and 5.0 min (50 k-points) on 16 vCPUs (AMD EPYC).", "r²SCAN single point, 9 runs: from 13 s (12 atoms, 135 k-points) to 3.4 min (12 atoms, 720 k-points) on 4 vCPUs (AMD EPYC), summing to 8.0 min.", "r²SCAN single point, 11 runs: from 34 s (36 atoms, 20 k-points, cell with vacuum) to 6.9 min (120 atoms, 24 k-points, cell with vacuum) on 16 vCPUs (AMD EPYC), summing to 22 min.", "r²SCAN relaxation in a fixed cell, 2 runs (cell with vacuum): 61 s (24 atoms, 12 k-points, 6 steps) and 2.4 min (36 atoms, 8 k-points, 5 steps) on 4 vCPUs (Intel Xeon).", "r²SCAN relaxation in a fixed cell, 4 runs (cell with vacuum): from 36 s (36 atoms, 12 k-points, 5 steps) to 3.2 min (120 atoms, 6 k-points, 5 steps) on 16 vCPUs (AMD EPYC), summing to 6.5 min.", "r²SCAN single point with band energies, 3 runs (cell with vacuum): from 72 s (60 atoms, 15 k-points, bands at 18 k-points) to 5.3 min (120 atoms, 6 k-points, bands at 14 k-points) on 16 vCPUs (AMD EPYC), summing to 7.8 min.", "r²SCAN single point with band energies (12 atoms, 80 k-points, bands at 1 k-point): 12 s on 4 vCPUs (AMD EPYC).", "HSE06 single point with band energies (12 atoms, 80 k-points, bands at 2 k-points): 29 s on 16 vCPUs (AMD EPYC).", "HSE06 single point, 2 runs (cell with vacuum): 3.7 min (24 atoms, 9 k-points) and 10 min (36 atoms, 6 k-points) on 16 vCPUs (AMD EPYC).", "HSE06 single point (72 atoms, 4 k-points, cell with vacuum): 41 min on 32 vCPUs (AMD EPYC).", "Together these used 39 vCPU-hours.", "These runs were for 4 cuts of its faces together."]}}